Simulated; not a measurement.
{"formula": "AgAsO3", "space_group": "R-3", "property": "dielectric response", "method": {"name": "r²SCAN perturbation theory, at 0 K", "program": "dft", "known_error": "In our tests against measurements, in r²SCAN, electronic permittivities under 5, in transition metals' compounds, were typically 10% off (4 crystals), and static ones under 20 were 4% off (85, mostly measured at room temperature)."}, "notes": ["In our tests on crystals that have gaps under 1.5 eV and no Pb or Bi, the electronic permittivity was up to 40% off.", "The indices and the reflectance, at normal incidence, hold well below the gap and above the vibrations, and the polarisability is by Clausius and Mossotti's relation. A single permittivity is a mean over directions, and the single index and the reflectance follow from the mean electronic permittivity. The principal indices are listed lowest first, and the birefringence is their spread.", "Tensors have x along a and y in the plane of a and b, and a Born tensor is that of the atom at its site's listed position, with a row for each direction of the field.", "The listed frequencies are harmonic, at Γ and transverse, with each degenerate set given once. Stability away from Γ wasn't calculated.", "The remaining notes are on the crystal's structure and ground state.", "r²SCAN puts Cu's and Ag's filled d levels too high, so such a compound's gap is typically 0.8 to 1.5 eV too narrow, and can close."], "caution": "Some of these results are doubtful; see the notes after them.", "structure": {"cell": {"a": 4.899, "c": 17.199}, "sites": [["Ag", "6c", 0, 0, 0.1451], ["As", "6c", 0, 0, 0.3355], ["O", "18f", 0.0034, 0.3855, 0.9397]], "relaxed_in": "r²SCAN", "starting_structure": "a calculated one from the Materials Project"}, "values": {"static_permittivity": 11.8, "electronic_permittivity": 4.42, "ionic_permittivity": 7.4, "refractive_index": 2.1, "principal_refractive_indices": [2.098, 2.098, 2.112], "birefringence": 0.014, "reflectance_below_the_gap": 0.126, "electronic_polarisability_Å3_per_formula_unit": 7.58, "static_permittivity_tensor": [[13.0, 0, 0], [0, 13.0, 0], [0, 0, 9.48]], "electronic_permittivity_tensor": [[4.4, 0, 0], [0, 4.4, 0], [0, 0, 4.46]], "born_charges_e": [{"site": "Ag", "mean": 1.44, "tensor": [[1.22, 0.02, 0], [-0.02, 1.22, 0], [0, 0, 1.88]]}, {"site": "As", "mean": 4.39, "tensor": [[4.91, -0.08, 0], [0.08, 4.91, 0], [0, 0, 3.35]]}, {"site": "O", "mean": -1.94, "tensor": [[-2.31, -0.42, 0.27], [-0.45, -1.78, -0.21], [0.28, -0.26, -1.74]]}], "infrared_active_frequencies_cm-1": [79, 139, 329, 345, 497, 568, 638, 686], "permittivity_that_each_adds": [2.27, 1.2, 0.0, 1.79, 1.56, 0.11, 0.46, 0.01], "other_optical_frequencies_cm-1": [97, 97, 208, 254, 351, 393, 489, 632, 714, 725], "highest_polar_longitudinal_frequency_cm-1": 737}, "ground_state": {"method": "r²SCAN", "program": "dft", "energy_above_hull_meV_per_atom": 0, "magnetic_order": "none"}, "notes_on_the_results": {"notes": ["The k-mesh may be coarse for the vibrations. It wasn't refined further, since a small error in their forces would change the static permittivity by under 4%.", "The least direct gap is only 1.03 eV in r²SCAN, whose gaps are usually too narrow, so the electronic permittivity and the figures that grow with it may be too large. In our tests r²SCAN's ε∞ was 7% above measurement in GaAs, but 29% in Cu₂O, whose band edge has d states.", "Of the 7.40 that the ions add to the mean permittivity, 2.27 comes from the vibration at 79 cm⁻¹ (kinetic energy 53% Ag, 29% As and 18% O), 1.79 from that at 345 cm⁻¹ (80% O and 20% As) and 1.56 from that at 497 cm⁻¹ (82% O and 18% As). The polar vibrations' mean frequency, weighted by what each adds and taken over inverse squares, is 128 cm⁻¹.", "The lowest optical vibration's kinetic energy is 53% Ag, 29% As and 18% O, and the highest one's 98% O.", "The structure's symmetry forbids piezoelectricity.", "The remaining notes are on the crystal's structure and ground state.", "Learned potentials relaxed some other structures of this formula and put them higher, and DFT didn't calculate them, so one may still be lower."]}, "run_times": {"this_property": ["r²SCAN DFPT Γ-point phonons, permittivity and Born charges with their ground state (10 atoms, 196 k-points, further k-points of its own for the field's response): 34 s on 16 vCPUs (AMD EPYC)."]}}